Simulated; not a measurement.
{"formula": "AgSbO3", "space_group": "Fd-3m", "property": "a calculation that gave no result", "of": "the paramagnet's gap, local moments and mass enhancement, from its d electrons' repulsion", "method": {"name": "DFT+DMFT, starting from the crystal as relaxed in r²SCAN", "program": "Quantum ESPRESSO 7.5", "settings": {"double_counting": "following", "kelvin": 600, "anion_u": true}, "in_general": "Dynamical mean-field theory solves open d shells' density–density repulsion by quantum Monte Carlo, without magnetic order, spin–orbit coupling or correlations between atoms. It starts from DFT, with a fixed U lowering anions' p levels. U is from linear response (±0.5 eV), and J 70% of the atom's. Gaps are mostly within 1 eV of measurement (Fe₂O₃'s is nearly doubled), γ within about threefold. Some Mott insulators stay metallic. Its bands are r²SCAN's, or PBEsol's if that loop fails, lets a d count run away or loses a high spin. In our tests its gaps on r²SCAN's and PBEsol's bands differed by up to about 0.8 eV, either way. On r²SCAN's its γ was lower in 9 of 10 metals, typically by 15%, and so further below measurement in 8. On r²SCAN's bands over a third of the high-spin oxides of Mn, Fe and Co didn't settle, and so got no values. On PBEsol's, the fluoride MnF₂'s gap is 2 to 4 eV too narrow. Quantum ESPRESSO gives the bands and U. TRIQS gives the orbitals and lattice sums, and w2dynamics the Monte Carlo, which TRIQS repeats. Our own scripts run the loop, fit the self-energy, and derive gaps, masses and γ."}, "notes": ["Its times may leave out other runs that it had begun."], "structure": {"origin_choice": 2, "cell": {"a": 10.285}, "sites": [["Ag", "16c", 0, 0, 0], ["Sb", "16d", 0.5, 0.5, 0.5], ["O", "48f", 0.4257, 0.125, 0.125]], "relaxed_in": "r²SCAN", "starting_structure": "a measured one from the Crystallography Open Database"}, "notes_on_the_results": {"notes": ["In PBEsol without spin, the d shell of Ag has under 0.25 states in the nearest 1.5 eV of the filled bands or of the empty ones. That is this method's cut-off, so it finds no open shell to correlate."]}, "run_times": {"this_calculation": ["Quantum ESPRESSO, PBEsol ground state with its orbital projections (20 atoms): 26 s on 16 vCPUs (AMD EPYC)."]}}